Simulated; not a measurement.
{"formula": "Sr2Ni3AuSb4", "space_group": "P-4m2", "property": "orbital make-up of the electronic states", "method": {"name": "r²SCAN, with Löwdin's projections of the states", "program": "our DFT code", "known_error": "In our tests on 61 crystals, our DFT code and VASP agreed within 0.05 eV on a centre and 1 point on a share nine times in ten, but another choice of orbitals often changes a share by 10 to 60% of itself, and typically moves a centre by 0.1 eV, or by 0.3 for an early metal's d and 0.7 for a metal's p."}, "notes": ["Our DFT code projects the states on free atoms' orbitals, made orthogonal by Löwdin's method, and our own script averages over energy, so counts and shares are approximate.", "A shell's centre is the mean energy of the middle 80% of its filled states, over all its element's atoms, and its marks are the means around their 10% and 90% points. Its count includes its share of the bonds, so a formally empty shell has one too.", "Energies are from the Fermi level, and states are counted down to −12 eV, or −17 for Sb 5s and Sb 5p. A shell may have gaps between its marks, so its centre is a mean and needn't be a level. Weight in a distant band can pull a mark far out, and the centre too.", "Densities of states are of both spins, and are converged to about 5%, except beside narrow peaks and in dips. Those at the Fermi level are averaged over about 0.1 eV, so beside a steep edge they take in its tail.", "The rest of the states lies in shells that aren't named, such as most elements' outer s, or in no orbital, as between the atoms. Most metals' empty p shells aren't projected on, so their neighbours' counts and shares take in part of that weight.", "The empty d shell of Sr is projected on for the shares, and not for the counts.", "The d shell of Sr is wide enough to take in part of the neighbours' states, so its weight at the Fermi level can be too high.", "These states are calculated without spin–orbit coupling, which would split Au 5d and Sb 5p."], "structure": {"cell": {"a": 4.571, "c": 10.407}, "sites": [["Sr", "2g", 0, 0.5, 0.2473], ["Ni", "1a", 0, 0, 0], ["Ni", "2g", 0, 0.5, 0.615], ["Au", "1b", 0.5, 0.5, 0], ["Sb", "1c", 0.5, 0.5, 0.5], ["Sb", "1d", 0, 0, 0.5], ["Sb", "2g", 0, 0.5, 0.8583]], "relaxed_in": "r²SCAN", "starting_structure": "a calculated one from the Alexandria database"}, "values": {"filled_shells": {"Ni 3d": {"electrons_per_atom": 9.0, "centre_eV": -1.72, "lower_mark_eV": -3.1, "upper_mark_eV": -0.7}, "Au 5d": {"electrons_per_atom": 9.7, "centre_eV": -5.21, "lower_mark_eV": -5.9, "upper_mark_eV": -3.2}, "Sb 5s": {"electrons_per_atom": 1.7, "centre_eV": -9.81, "lower_mark_eV": -11.4, "upper_mark_eV": -4.4}, "Sb 5p": {"electrons_per_atom": 3.9, "centre_eV": -3.46, "lower_mark_eV": -6.1, "upper_mark_eV": -0.8}}, "states_at_the_fermi_level_per_eV_per_atom": 0.44, "mean_states_per_eV_per_atom_in_ranges_from_the_fermi_level": {"−1.5 to 0 eV": 0.99, "−0.3 to 0 eV": 0.56, "0 to 0.3 eV": 0.38, "0 to 1.5 eV": 0.32}, "shares_at_the_fermi_level_percent": {"Ni 3d": 41, "Sb 5p": 34, "Sr 4d": 11, "Sb 5s": 4, "Au 5d": 3, "the rest": 7}, "states_at_the_fermi_level_per_eV_per_atom_of_its_element": {"Sr 4d": 0.25, "Ni 3d": 0.6, "Au 5d": 0.11, "Sb 5s": 0.041, "Sb 5p": 0.37}}, "ground_state": {"method": "r²SCAN", "program": "our DFT code", "energy_above_hull_meV_per_atom": 72, "magnetic_order": "none"}, "notes_on_the_results": {"notes": ["Within 1.5 eV of the Fermi level the density of states, per eV and atom and averaged over about 0.1 eV, is highest (1.62) at −1.20 eV. Within 1.5 eV of the Fermi level it is lowest (0.17) at the upper end of that range."]}, "run_times": {"this_property": ["Our DFT code, r²SCAN single point with density of states, 2 runs (10 atoms, 256 k-points, 1,575-point k-mesh for the density of states): 34 to 39 s each on 16 vCPUs (AMD EPYC).", "Of these, the runs added for the analysis of the shells (methods run: r²SCAN) used 9.1 vCPU-minutes.", "Of these, the runs added for the analysis of the Fermi level (methods run: r²SCAN) used 10 vCPU-minutes.", "A calculation may also rest on runs that weren't added for it."]}}